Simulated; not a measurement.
{"formula": "Ga2TiF6", "space_group": "P-3m1", "property": "electric field gradients and quadrupole couplings", "method": {"name": "r²SCAN+U+rVV10 (U = 1.4 eV on Ti)", "program": "dft", "known_error": "In our tests on 74 crystals, none a known magnet or with a U, 83 quadrupole couplings lay typically 10% from the measured ones, but small ones can be far off, and in four salts with nearly degenerate d orbitals Fe's Mössbauer splittings were mostly 1.6 to 3 times too large."}, "notes": ["The gradients are for atoms at rest. Vzz is the tensor's principal value of largest size. A coupling is the size of eQVzz/h, for the isotope's tabulated quadrupole moment Q (Stone, IAEA, INDC(NDS)-0833, 2021).", "The remaining notes are on the crystal's structure and ground state.", "In our tests on five chlorides and bromides, the gap in r²SCAN with a U was up to 1.5 eV too narrow. We have tested no fluoride, whose gap may be several eV too narrow."], "caution": "The crystal's structure or ground state is in some doubt; see the notes after the results.", "values": {"sites": {"Ga": {"Vzz_1e21_V_per_m2": -6.08, "asymmetry": 0.0, "Vzz_axis": "along c", "isotope": "69Ga", "quadrupole_coupling_size_MHz": 25.1, "highest_NQR_line_MHz": 12.6}, "Ti": {"Vzz_1e21_V_per_m2": -0.34, "asymmetry": 0.0, "isotope": "49Ti", "quadrupole_coupling_size_MHz": 2.04, "highest_NQR_line_MHz": 0.438}, "F": {"Vzz_1e21_V_per_m2": 9.3, "asymmetry": 0.01}}}, "structure": {"cell": {"a": 5.381, "c": 5.969}, "sites": [["Ga", "2d", "1/3", "2/3", 0.4153], ["Ti", "1a", 0, 0, 0], ["F", "6i", 0.1635, 0.8365, 0.1825]], "relaxed_in": "r²SCAN+U+rVV10 (U = 1.4 eV on Ti)", "starting_structure": "a calculated one from the Alexandria database"}, "ground_state": {"method": "r²SCAN+U+rVV10", "program": "dft", "energy_above_hull_meV_per_atom": 181, "magnetic_order": "none"}, "notes_on_the_results": {"notes": ["By Löwdin's projections, Ga's p orbital along the axis of Vzz holds 0.37 electrons, and the two across it 0.29 each on average. These counts move charge from anions to cations, so they compare only between sites with like neighbours, and to about 0.03 electron. In our tests an imbalance of under 0.2 electron followed the gradient poorly.", "The remaining notes are on the crystal's structure and ground state.", "The crystal's relaxation moved far from the starting structure."]}, "run_times": {"this_property": ["r²SCAN+U+rVV10 single point with electric field gradients (9 atoms, 336 k-points): 15 s on 4 vCPUs (AMD EPYC).", "r²SCAN+U+rVV10 single point (9 atoms, 336 k-points): 18 s on 4 vCPUs (AMD EPYC).", "Together these used 2.2 vCPU-minutes."]}}